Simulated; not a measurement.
{"formula": "C10H18BaN2O18", "space_group": "C2/m", "property": "spin–orbit splittings at the band edges", "method": {"name": "r²SCAN with spin–orbit coupling", "program": "dft", "known_error": "In our tests on 11 semiconductors with no atom heavier than tellurium, r²SCAN's split-off energies were typically 5% under the measured ones (in Carrier and Wei, arXiv:cond-mat/0403409), while its gaps are usually too narrow, and its spin splittings have had only one test against measurement (Sakano et al., arXiv:1205.3005)."}, "notes": ["The bands, and so the gap, were made self-consistent with spin–orbit coupling, with no atom moved.", "The crystal has an inversion, which with time reversal keeps every level twofold, so no band's spins are split.", "Coordinates of k are in the reciprocal axes of the conventional cell.", "The remaining notes are on the crystal's structure and ground state.", "In a crystal of molecules, the gap in r²SCAN+rVV10 was typically 35 to 45% narrower than by G₀W₀ in our tests."], "values": {"r²SCAN_gap_without_the_coupling_eV": 3.56, "r²SCAN_gap_with_the_coupling_eV": 3.56, "valence_top_at": "zone-boundary point k = (0, 0, 0.5)", "conduction_bottom_at": "near k = (0.33, 0, −0.08)", "valence_spin_splitting_meV": 0, "valence_spin_splitting_coefficient_α_eV_Å": 0, "conduction_spin_splitting_meV": 0, "conduction_spin_splitting_coefficient_α_eV_Å": 0}, "structure": {"cell": {"a": 12.394, "b": 13.005, "c": 5.595, "beta": 103.72}, "sites": [["Ba", "2a", 0, 0, 0], ["C", "4i", 0.4502, 0, 0.3916], ["C", "8j", 0.1233, 0.2072, 0.3995], ["C", "8j", 0.1293, 0.257, 0.1518], ["O", "4i", 0.2227, 0, 0.9994], ["O", "8j", 0.1086, 0.1151, 0.4178], ["O", "8j", 0.1164, 0.195, 0.9738], ["O", "8j", 0.1361, 0.2737, 0.5792], ["O", "8j", 0.1457, 0.3513, 0.1471], ["N", "4i", 0.3471, 0, 0.4821], ["H", "4i", 0.2804, 0, 0.3305], ["H", "8j", 0.0508, 0.432, 0.7228], ["H", "8j", 0.129, 0.2387, 0.7443], ["H", "8j", 0.1564, 0.4354, 0.4116], ["H", "8j", 0.2412, 0.44, 0.0515]], "relaxed_in": "r²SCAN+rVV10", "starting_structure": "a measured one from the Crystallography Open Database"}, "ground_state": {"method": "r²SCAN+rVV10", "program": "dft", "energy_above_hull_meV_per_atom": 79, "magnetic_order": "none"}, "notes_on_the_results": {"notes": ["Without the coupling, neither edge is a threefold level that lies clear of the other bands, so no split-off energy is given."]}, "run_times": {"this_property": ["r²SCAN single point, 2 runs (49 atoms): 7 s (24 k-points) and 12 s (90 k-points) on 16 vCPUs (AMD EPYC).", "r²SCAN single point with band energies, 3 runs (49 atoms, 24 k-points): from 13 s (bands at 64 k-points) to 30 s (bands at 44 k-points) on 16 vCPUs, summing to 59 s.", "r²SCAN+SOC single point with band energies (49 atoms, 24 k-points, with a search for the band edges over many further k-points): 21 s on 16 vCPUs (AMD EPYC).", "Together these used 26 vCPU-minutes."]}}